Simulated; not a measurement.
{"formula": "Cd2CoNpO6", "space_group": "P2_1/c", "property": "magnetic ordering temperature, exchange couplings and magnons", "method": {"name": "r²SCAN+U (U = 2.3 eV on Co and 1 eV on Np) fit to collinear orders' energies, with a classical Monte Carlo", "program": "The DFT code and UppASD 6.0.2", "known_error": "On oxides and fluorides with a U it was mostly too low, and came within a quarter of the measured ordering temperature for 7 of 9 in our first test but only 1 of 11 in a second, where it gave 0.1 to 2 times the measured one, and it was far too high for a ferromagnetic iodide."}, "notes": ["The couplings are from the energies of collinear orders, with the relaxed crystal held. 24 runs were made, in cells of up to 40 atoms. The k-meshes have 24 to 36 points.", "The Curie–Weiss temperature is much rougher than an ordering temperature, and can have the wrong sign where couplings compete.", "With a U the couplings and magnons may still be too strong. Classical spins order too low, which can hide that in the temperature.", "The remaining notes are on the crystal's structure and ground state.", "The ground state's moments on neptunium are the spins alone, without the orbital moments that spin–orbit coupling brings. The real moments on neptunium, and their order, may be quite different, or they may vanish.", "In our tests on oxides, the gap in r²SCAN with a U missed measured ones by 0.5 eV on average, and was about as often too wide as too narrow.", "r²SCAN+U can choose the wrong magnetic order, or give one to a crystal that really has none."], "caution": "Some of these results are doubtful; see the notes after them.", "values": {"curie_temperature_K": null}, "structure": {"cell": {"a": 5.455, "b": 5.64, "c": 9.701, "beta": 124.26}, "sites": [["Cd", "4e", 0.2599, 0.0503, 0.7482], ["Co", "2a", 0, 0, 0], ["Np", "2d", 0.5, 0, 0.5], ["O", "4e", 0.1389, 0.0546, 0.2508], ["O", "4e", 0.2473, 0.6944, 0.0567], ["O", "4e", 0.3767, 0.1972, 0.0647]], "relaxed_in": "r²SCAN+U (U = 2.3 eV on Co and 1 eV on Np)", "starting_structure": "a calculated one from the Alexandria database"}, "ground_state": {"method": "r²SCAN+U", "program": "dft", "energy_above_hull_meV_per_atom": 28, "magnetic_order": "ferromagnetic"}, "notes_on_the_results": {"notes": ["Because of the f moments of Np, none of the figures below is given as a value.", "They are fitted to E = −Σ J e·e over pairs of unit vectors, so a positive J favours parallel spins. There are 15 couplings, out to 7.8 Å, which take in those of longer bonds. Of the couplings, 6 are too small to tell from none, and taken as none. The fit has no separate term for 4 bonds within that reach, the shortest at 6.77 Å, so their couplings are either missing or taken in by others. The fit misses the energies by 0.23 meV per spin, where those energies span 57 meV per spin. The spins are Co 3.0 and Np 1.0 μB, by the orders' net moments. Spin–orbit coupling is left out, and the functional describes the f moments of Np badly, so what follows may be far from the truth.", "The chief couplings in meV, each with the first atom's number of such neighbours: Co–Np +11.7 (2 at 3.92 Å), +9.0 (2 at 3.92 Å), +7.6 (2 at 4.01 Å); Np–Np −2.1 (2 at 5.45 Å), −2.3 (2 at 5.64 Å), +1.9 (2 at 7.85 Å); Co–Co −0.19 (4 at 5.61 Å), −0.6 (2 at 5.64 Å), +3.2 (2 at 7.85 Å).", "All of one atom's couplings add up to: Co +61.1, Np +51.7 meV.", "In the model this order is stable against every small turn, so no spiral, canting or other order lies lower.", "In a classical Monte Carlo (UppASD) it orders at 159 K, against 219 K in mean field. The Curie–Weiss temperature is +145 K for these classical spins.", "Magnons, by UppASD's linear spin-wave theory without anisotropy: their band is 151 meV wide, and the stiffness D of ħω = Dq² is 167 meV Å², the geometric mean of three principal values that run from 120 to 200. That is an exchange stiffness A of 2.2 pJ/m.", "With the same couplings, quantum spins that all had one S would have mean-field and Curie–Weiss temperatures (S + 1)/S times as large as these classical ones. But the model's moments differ in size, and if the real spins do too, no such factor holds."]}, "run_times": {"this_property": ["r²SCAN+U single point, 22 runs (spin-polarised): from 42 s (20 atoms, 36 k-points) to 13 min (40 atoms, 3×3×3 k-mesh) on 16 vCPUs, summing to 66 min.", "r²SCAN+U single point, 2 runs (20 atoms, 36 k-points, spin-polarised): 94 s to 3.0 min each on 4 vCPUs (Intel Xeon).", "UppASD, classical Heisenberg Monte Carlo temperature scan with the model's ground state and spin waves (4 spins and 26 couplings per cell, supercells of some thousands of spins): 19 s on 16 vCPUs (Intel Xeon).", "Together these used 18 vCPU-hours."]}}